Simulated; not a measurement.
{"formula": "Ba8As2P3", "space_group": "Cmmm", "property": "plasma frequency and Fermi velocity", "method": {"name": "r²SCAN+rVV10", "program": "The DFT code and BoltzTraP2 26.3.1", "known_error": "In our tests on 28 metals, its plasma frequencies missed the measured ones by 13% in the median and were mostly too high, most of all in the magnets Fe and FeSn, at 1.7 and 2.6 times the measured."}, "notes": ["BoltzTraP2 interpolated the bands from 198 irreducible k-points. The sums over the Fermi surface are at 300 K, without spin–orbit coupling. The plasma frequency is Drude's, unscreened. All electrons are taken to have one mean free path λ, which isn't calculated. Correlations that make electrons heavier are left out.", "These are the figures of the magnetic order that is given, and can change much with that order."], "caution": "Some of these results are doubtful; see the notes after them.", "structure": {"cell": {"a": 11.109, "b": 15.706, "c": 5.493}, "sites": [["Ba", "4i", 0, 0.1259, 0], ["Ba", "4i", 0, 0.3894, 0], ["Ba", "8q", 0.2309, 0.3802, 0.5], ["As", "4j", 0, 0.2378, 0.5], ["P", "2c", 0.5, 0, 0.5], ["P", "4g", 0.2293, 0, 0]], "relaxed_in": "r²SCAN+rVV10", "starting_structure": "a calculated one from the Alexandria database"}, "values": {"plasma_frequency_eV": 1.03, "rms_fermi_velocity_1e5_m_per_s": 2.83, "resistivity_times_mean_free_path_1e-16_ohm_m2": 142, "lowest_plasma_frequency_eV": 0.9, "highest_plasma_frequency_eV": 1.1, "resistivity_times_mean_free_path_along_best_axis_1e-16_ohm_m2": 124, "resistivity_times_mean_free_path_along_worst_axis_1e-16_ohm_m2": 173, "spin_polarisation_of_current_percent": 87}, "ground_state": {"method": "r²SCAN+rVV10", "program": "dft", "energy_above_hull_meV_per_atom": 45, "magnetic_order": "ferromagnetic"}, "notes_on_the_results": {"notes": ["The plasma frequency is 1.10 eV along c, 1.07 along b and 0.90 along a, with a root mean square of 1.03.", "The resistivity times λ is 124 × 10⁻¹⁶ Ω m² along c, 138 along b and 173 along a, with a harmonic mean of 142.", "The mean plasma frequency is 0.99 eV for the majority spin and 0.26 eV for the minority spin, which add in squares. In these sums the two spins have 0.16 and 0.03 states per eV and atom, with root-mean-square velocities of 2.99 and 1.79 × 10⁵ m/s. With one relaxation time, the current's spin polarisation is 87%, in favour of the majority spin.", "In this method it has few carriers, whose number rests on a slight overlap of the bands, so these figures are only rough.", "The remaining notes are on the crystal's structure and ground state.", "DFT often gives a metal weak moments that the real one lacks, so this one's may not be real."]}, "run_times": {"this_property": ["r²SCAN+rVV10 single point with band energies, 5 runs (13 atoms, 225 k-points, spin-polarised): from 29 s (bands at 33 k-points) to 76 s (bands at 320 k-points) on 16 vCPUs (AMD EPYC), summing to 4.2 min.", "BoltzTraP2, band interpolation and Boltzmann transport, 3 runs (13 atoms): from 3 s (6 bands, 33 irreducible k-points) to 3 s (7 bands, 198 irreducible k-points) on 4 vCPUs (AMD EPYC), summing to 9 s.", "Together these used 68 vCPU-minutes."]}}